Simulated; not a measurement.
{"formula": "Ta2Nb2Rh", "space_group": "I4/mmm", "property": "orbital make-up of the electronic states", "method": {"name": "r²SCAN, with Löwdin's projections of the states", "program": "our DFT code", "known_error": "In our tests on 61 crystals, our DFT code and VASP agreed within 0.05 eV on a centre and 1 point on a share nine times in ten, but another choice of orbitals often changes a share by 10 to 60% of itself, and typically moves a centre by 0.1 eV, or by 0.3 for an early metal's d and 0.7 for a metal's p."}, "notes": ["Our DFT code projects the states on free atoms' orbitals, made orthogonal by Löwdin's method, and our own script averages over energy, so counts and shares are approximate.", "A shell's centre is the mean energy of the middle 80% of its filled states, over all its element's atoms, and its marks are the means around their 10% and 90% points. Its count includes its share of the bonds, so a formally empty shell has one too.", "Energies are from the Fermi level, and states are counted down to −12 eV, or −17 for Ta 5d and Nb 4d. A shell may have gaps between its marks, so its centre is a mean and needn't be a level. Weight in a distant band can pull a mark far out, and the centre too.", "Densities of states are of both spins, and are converged to about 5%, except beside narrow peaks and in dips. Those at the Fermi level are averaged over about 0.1 eV, so beside a steep edge they take in its tail.", "The rest of the states lies in shells that aren't named, such as most elements' outer s, or in no orbital, as between the atoms. Most metals' empty p shells aren't projected on, so their neighbours' counts and shares take in part of that weight.", "These states are calculated without spin–orbit coupling, which would split Ta 5d."], "structure": {"cell": {"a": 3.256, "c": 16.116}, "sites": [["Ta", "4e", 0, 0, 0.4033], ["Nb", "4e", 0, 0, 0.2003], ["Rh", "2a", 0, 0, 0]], "relaxed_in": "r²SCAN", "starting_structure": "a calculated one from the Alexandria database"}, "values": {"filled_shells": {"Ta 5d": {"electrons_per_atom": 3.8, "centre_eV": -2.52, "lower_mark_eV": -4.7, "upper_mark_eV": -0.6}, "Nb 4d": {"electrons_per_atom": 4.3, "centre_eV": -1.93, "lower_mark_eV": -3.8, "upper_mark_eV": -0.6}, "Rh 4d": {"electrons_per_atom": 8.2, "centre_eV": -3.52, "lower_mark_eV": -5.0, "upper_mark_eV": -1.3}}, "states_at_the_fermi_level_per_eV_per_atom": 0.61, "mean_states_per_eV_per_atom_in_ranges_from_the_fermi_level": {"−1.5 to 0 eV": 1.0, "−0.3 to 0 eV": 0.59, "0 to 0.3 eV": 0.62, "0 to 1.5 eV": 0.92}, "shares_at_the_fermi_level_percent": {"Nb 4d": 38, "Ta 5d": 33, "Rh 4d": 14, "the rest": 15}, "states_at_the_fermi_level_per_eV_per_atom_of_its_element": {"Ta 5d": 0.51, "Nb 4d": 0.57, "Rh 4d": 0.42}}, "ground_state": {"method": "r²SCAN", "program": "our DFT code", "energy_above_hull_meV_per_atom": 35, "magnetic_order": "none"}, "notes_on_the_results": {"notes": ["Within 1.5 eV of the Fermi level the density of states, per eV and atom and averaged over about 0.1 eV, is highest (1.44) at +0.75 eV. Within 1.5 eV of the Fermi level it is lowest (0.56) at −0.10 eV."]}, "run_times": {"this_property": ["Our DFT code, r²SCAN single point with density of states (5 atoms, 11×11×11 k-mesh, 21×21×21 k-mesh for the density of states): 17 s on 16 vCPUs (AMD EPYC)."]}}